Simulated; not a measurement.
{"formula": "Na2MnRuO6", "space_group": "P2_1/c", "property": "electric field gradients and quadrupole couplings", "method": {"name": "r²SCAN+U (U = 1.7 eV on Mn)", "program": "dft", "known_error": "In our tests on 74 crystals, none a known magnet or with a U, 83 quadrupole couplings lay typically 10% from the measured ones, but small ones can be far off, and in four salts with nearly degenerate d orbitals Fe's Mössbauer splittings were mostly 1.6 to 3 times too large."}, "notes": ["The gradients are for atoms at rest. Vzz is the tensor's principal value of largest size. A coupling is the size of eQVzz/h, for the isotope's tabulated quadrupole moment Q (Stone, IAEA, INDC(NDS)-0833, 2021). A site's number counts its element's sites in the structure's order.", "The gradients are those of the magnetic state, whose order, uneven filling of the orbitals or slight distortion can give a site a gradient or an asymmetry that the structure's symmetry forbids. Where it makes a site's atoms differ, the largest is given. An NQR line leaves out the hyperfine field of that order, which would split it.", "The remaining notes are on the crystal's structure and ground state.", "r²SCAN+U can choose the wrong magnetic order, or give one to a crystal that really has none."], "caution": "Some of these results are doubtful; see the notes after them.", "structure": {"cell": {"a": 5.209, "b": 5.256, "c": 9.063, "beta": 125.09}, "sites": [["Na", "4e", 0.2559, 0.0356, 0.7494], ["Mn", "2a", 0, 0, 0], ["Ru", "2d", 0.5, 0, 0.5], ["O", "4e", 0.1787, 0.0114, 0.2486], ["O", "4e", 0.2408, 0.7095, 0.0351], ["O", "4e", 0.3277, 0.207, 0.0363]], "relaxed_in": "r²SCAN+U (U = 1.7 eV on Mn)", "starting_structure": "a calculated one from the Open Quantum Materials Database"}, "values": {"sites": {"Na": {"Vzz_1e21_V_per_m2": 0.67, "asymmetry": 0.98, "isotope": "23Na", "quadrupole_coupling_size_MHz": 1.67, "highest_NQR_line_MHz": 0.961}, "Mn": {"Vzz_1e21_V_per_m2": -0.15, "asymmetry": 0.72, "isotope": "55Mn", "quadrupole_coupling_size_MHz": 1.23, "highest_NQR_line_MHz": 0.342}, "Ru": {"Vzz_1e21_V_per_m2": 1.24, "asymmetry": 0.29, "isotope": "101Ru", "quadrupole_coupling_size_MHz": 13.7, "highest_NQR_line_MHz": 4.05}, "O1": {"Vzz_1e21_V_per_m2": 9.7, "asymmetry": 0.12, "isotope": "17O", "quadrupole_coupling_size_MHz": 6.0, "highest_NQR_line_MHz": 1.8}, "O2": {"Vzz_1e21_V_per_m2": 9.71, "asymmetry": 0.12, "isotope": "17O", "quadrupole_coupling_size_MHz": 6.01, "highest_NQR_line_MHz": 1.8}, "O3": {"Vzz_1e21_V_per_m2": 9.6, "asymmetry": 0.17, "isotope": "17O", "quadrupole_coupling_size_MHz": 5.94, "highest_NQR_line_MHz": 1.77}}}, "ground_state": {"method": "r²SCAN+U", "program": "dft", "energy_above_hull_meV_per_atom": 98, "magnetic_order": "ferrimagnetic"}, "notes_on_the_results": {"notes": ["At Mn, Ru, O1, O2 and O3, a coarser mesh of k-points may change the gradient by up to a quarter, or by 0.04 × 10²¹ V/m² where it is small.", "Where the asymmetry is near 1, Vzz's sign and axis say little.", "The remaining notes are on the crystal's structure and ground state.", "The electrons with a U may settle in several states, and this is the lowest that a search found in this cell.", "The crystal comes out as a metal with its U, which suits insulators: a U favours moments, and an order of charges or orbitals that would open a gap can be missed.", "The ground state leaves out spin–orbit coupling, which is strong on Ru, and can change or remove the moments, and with them the order and any gap."]}, "run_times": {"this_property": ["r²SCAN+U single point with electric field gradients, 2 runs (20 atoms, spin-polarised): 71 s (420 k-points) and 2.5 min (864 k-points) on 16 vCPUs (Intel Xeon)."]}}